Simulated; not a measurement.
{"formula": "Cs4NpF10", "space_group": "I4/m", "property": "refractive index and optical absorption", "method": {"name": "r²SCAN by independent particles, moved to HSE06's gap, without excitons, local fields, phonons or spin–orbit coupling", "program": "dft", "known_error": "We have no test on magnets, and in our tests on 54 other crystals with direct gaps over 1.2 eV, it missed the refractive index measured below the gap by 3% on average."}, "notes": ["Spin–orbit coupling, which is left out, splits a partly filled f shell, and may change the gap and this spectrum markedly.", "The onsets share the error of HSE06's gap. We have no test on such magnets, and in our tests on four magnetic dioxides of actinides HSE06 missed the measured gap by 0.3 eV on average.", "The remaining notes are on the crystal's structure and ground state.", "A partly filled 5f shell has several states in r²SCAN, and a calculation can end in one that is up to 0.1 eV per atom above the lowest, with another gap and another ranking of the magnetic orders.", "The ground state's moments on neptunium are the spins alone, without the orbital moments that spin–orbit coupling brings. The real moments on neptunium, and their order, may be quite different, or they may vanish.", "r²SCAN puts the filled 5f levels of neptunium too high and the empty ones too low, so the real gap may be much wider than r²SCAN's, as it was by 1.5 to 2 eV in our tests of three dioxides.", "r²SCAN can choose the wrong magnetic order, or give one to a crystal that really has none."], "caution": "Some of these results are doubtful; see the notes after them.", "values": {"refractive_index_at_long_wavelengths": 1.65, "electronic_permittivity": 2.71, "refractive_index_at_589_nm": 1.42, "refractive_index_at_589_nm_by_polarisation": {"across c": 1.46, "along c": 1.33}, "birefringence_at_long_wavelengths": 0.057, "birefringence_at_589_nm": 0.205, "abbe_number": null, "onset_of_direct_absorption_at_1_per_μm_eV": 1.7, "onset_above_band_gap_eV": 0.0, "onset_of_direct_absorption_at_10_per_μm_eV": 1.78, "direct_absorption_at_589_nm_per_μm": 0, "efficiency_of_an_ideal_solar_cell_0.5_μm_thick_by_direct_absorption_percent": 16.0}, "structure": {"cell": {"a": 10.201, "c": 6.777}, "sites": [["Cs", "8h", 0.1952, 0.4067, 0], ["Np", "2a", 0, 0, 0], ["F", "4d", 0, 0.5, 0.25], ["F", "16i", 0.0819, 0.1484, 0.1813]], "relaxed_in": "r²SCAN", "starting_structure": "a calculated one from the Alexandria database"}, "ground_state": {"method": "r²SCAN", "program": "dft", "energy_above_hull_meV_per_atom": 0, "magnetic_order": "antiferromagnetic"}, "notes_on_the_results": {"notes": ["Every transition is moved up by 1.29 eV, which makes the least direct gap 1.70 eV, as in HSE06. That is also its band gap.", "The transition across r²SCAN's least direct gap is forbidden or nearly so: its Kane energy 2|p|²/m is under 0.01 eV. No transition at that point up to 3.0 eV higher has a mean Kane energy of 1 eV. But absorption is strong just above that gap, so the transition across the least direct gap doesn't describe the edge.", "Up to 9 eV, the mean ε₂, smoothed by 0.1 eV, has 8 peaks, of which the lowest in energy and the most prominent are 1.8 at 1.8 eV, 2.0 at 5.2 eV, 1.8 at 6.7 eV and 2.1 at 8.3 eV.", "The mean index rises by 0.4848 from 656 to 486 nm, for an Abbe number of 0.9, which doesn't count, since the crystal absorbs at or near those wavelengths.", "Sunlight (AM1.5G) offers 22.4 mA/cm² above the band gap of 1.70 eV, of which a film 500 nm thick on a mirror, with no reflection at its front, absorbs 12.5. With only the radiative loss of a perfect absorber with that gap, a film's efficiency would be 16.0%. That is as uncertain as the absorption near the edge.", "The shift exceeds the gap that it corrects, so the strength of the absorption near the edge is uncertain. Where that absorption is strong, the index is uncertain too, even at long wavelengths. In a magnet one shift for all transitions is crude, and those within an ion's own shell, which colour many such crystals, are missing. With Np, spin–orbit coupling could lower the edge by anything from almost nothing to about 1.2 eV, and no value from this spectrum is corrected for that. If p, d or f levels of Np form a band edge, spin–orbit coupling mixes them, which can brighten a weak or forbidden transition, though not one that parity forbids. r²SCAN misplaces the f levels of Np, so the transitions from or to them are unreliable.", "The order of its spins splits polarisations that the given structure makes alike, so the spread of the onsets is unsure, and the birefringence may owe something to that order."]}, "run_times": {"this_property": ["HSE06 single point with band energies, 2 runs (30 atoms, 18 k-points, bands at 7 k-points, spin-polarised): 21 to 22 min each on 32 vCPUs (Intel Xeon).", "PBEsol+U single point, 2 runs (30 atoms, 6 k-points, spin-polarised): 46 to 62 s each on 4 vCPUs (Intel Xeon).", "PBEsol+U search for the lowest filling of the orbitals (30 atoms, 6 k-points, spin-polarised, light settings): 11 min on 4 vCPUs (Intel Xeon).", "r²SCAN single point with independent-particle optics, 2 runs (30 atoms, 72 k-points, spin-polarised): 93 s (1 k-point for the optics, 61 empty bands) and 45 min (154 empty bands, k·p interpolation between the k-points) on 16 vCPUs (AMD EPYC).", "Together these used 36 vCPU-hours."]}}